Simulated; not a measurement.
{"formula": "Cu6NbVSe8", "space_group": "P-42m", "property": "orbital make-up of the electronic states", "method": {"name": "r²SCAN, with Löwdin's projections of the states", "program": "our DFT code", "known_error": "In our tests on 61 crystals, our DFT code and VASP agreed within 0.05 eV on a centre and 1 point on a share nine times in ten, but another choice of orbitals often changes a share by 10 to 60% of itself, and typically moves a centre by 0.1 eV, or by 0.3 for an early metal's d and 0.7 for a metal's p."}, "notes": ["Our DFT code projects the states on free atoms' orbitals, made orthogonal by Löwdin's method, and our own script averages over energy, so counts and shares are approximate.", "A shell's centre is the mean energy of the middle 80% of its filled states, over all its element's atoms, and its marks are the means around their 10% and 90% points. Its count includes its share of the bonds, so a formally empty shell has one too.", "The shares of the highest filled and the lowest empty state are means over any states that are degenerate with them. Those within 0.3 eV can differ, since a flatter band nearby can outweigh that state.", "The rest of the states lies in shells that aren't named, such as most elements' outer s, or in no orbital, as between the atoms. Most metals' empty p shells aren't projected on, so their neighbours' counts and shares take in part of that weight.", "These states are calculated without spin–orbit coupling, which would split Se 4p.", "The remaining notes are on the crystal's structure and ground state.", "r²SCAN puts Cu's and Ag's filled d levels too high, so such a compound's gap is typically 0.6 to 1.1 eV too narrow, and can close."], "values": {"filled_shells": {"Cu 3d": {"electrons_per_atom": 9.7, "centre_eV": -2.39, "lower_mark_eV": -3.9, "upper_mark_eV": -1.2}, "Nb 4d": {"electrons_per_atom": 4.2, "centre_eV": -3.27, "lower_mark_eV": null, "upper_mark_eV": -1.2}, "V 3d": {"electrons_per_atom": 3.9, "centre_eV": -2.48, "lower_mark_eV": -5.7, "upper_mark_eV": -0.8}, "Se 4p": {"electrons_per_atom": 4.6, "centre_eV": -3.39, "lower_mark_eV": -5.2, "upper_mark_eV": -0.8}}, "shares_within_0.3_eV_of_the_valence_band_top_percent": {"Se 4p": 59, "Cu 3d": 37, "the rest": 3}, "shares_within_0.3_eV_of_the_conduction_band_bottom_percent": {"V 3d": 64, "Se 4p": 20, "Cu 3d": 9, "Nb 4d": 3, "the rest": 5}, "shares_of_the_highest_filled_state_percent": {"Se 4p": 61, "Cu 3d": 37, "the rest": 2}, "shares_of_the_lowest_empty_state_percent": {"V 3d": 64, "Se 4p": 17, "Cu 3d": 10, "Nb 4d": 2, "the rest": 7}}, "structure": {"cell": {"a": 5.624, "c": 11.238}, "sites": [["Cu", "2e", 0.5, 0, 0], ["Cu", "2f", 0.5, 0, 0.5], ["Cu", "2g", 0, 0, 0.2523], ["Nb", "1a", 0, 0, 0], ["V", "1c", 0, 0, 0.5], ["Se", "4n", 0.2414, 0.2414, 0.38], ["Se", "4n", 0.2509, 0.2509, 0.8738]], "relaxed_in": "r²SCAN", "starting_structure": "a calculated one from the Materials Project"}, "ground_state": {"method": "r²SCAN", "program": "our DFT code", "energy_above_hull_meV_per_atom": 0, "magnetic_order": "none"}, "notes_on_the_results": {"notes": ["Part of Nb 4d lies far down, among the s bands, which pull its lower mark down to −8.0 eV, so that isn't given as a value.", "Energies are from the valence-band top, and states are counted down to −12 eV, or −17 for Nb 4d, V 3d and Se 4p. A shell may have gaps between its marks, so its centre is a mean and needn't be a level. Weight in a distant band can pull a mark far out, and the centre too."]}, "run_times": {"this_property": ["Our DFT code, r²SCAN single point with density of states (16 atoms, 75 k-points, 500-point k-mesh for the density of states): 51 s on 16 vCPUs (AMD EPYC)."]}}